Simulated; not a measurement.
{"formula": "Cs2Au2Hg", "space_group": "C2/c", "property": "refractive index and optical absorption", "method": {"name": "r²SCAN by independent particles, moved to HSE06's gap, without excitons, local fields, phonons or spin–orbit coupling", "program": "dft", "known_error": "In our tests on 54 crystals with direct gaps over 1.2 eV, it missed the refractive index measured below the gap by 3% on average, while Abbe numbers were about a quarter too high, and absorption near the edge was often only half the measured."}, "notes": ["If p, d or f levels of Au and Hg form a band edge, spin–orbit coupling mixes them, which can brighten a weak or forbidden transition, though not one that parity forbids, and can shrink the spread between polarisations.", "Coordinates of k are in the reciprocal axes of the conventional cell.", "The remaining notes are on the crystal's structure and ground state.", "In an intermetallic compound, boride, carbide or silicide of a transition metal, the gap in r²SCAN can be too wide as well as too narrow."], "values": {"refractive_index_at_long_wavelengths": 3.42, "electronic_permittivity": 11.7, "refractive_index_at_589_nm": 2.99, "refractive_index_at_589_nm_by_polarisation": {"nearly perpendicular to the bc plane": 2.83, "along b": 2.52, "at 9° from c": 3.59}, "birefringence_at_long_wavelengths": 0.579, "birefringence_at_589_nm": 1.076, "abbe_number": null, "onset_of_direct_absorption_at_1_per_μm_eV": 0.72, "onset_above_band_gap_eV": 0.59, "onset_of_direct_absorption_at_10_per_μm_eV": 1.03, "direct_absorption_at_589_nm_per_μm": 46, "efficiency_of_an_ideal_solar_cell_0.5_μm_thick_by_direct_absorption_percent": 0.3}, "structure": {"cell": {"a": 12.162, "b": 6.654, "c": 9.507, "beta": 108.49}, "sites": [["Cs", "8f", 0.1467, 0.1443, 0.14], ["Au", "8f", 0.1447, 0.3613, 0.478], ["Hg", "4e", 0, 0.6396, 0.25]], "relaxed_in": "r²SCAN", "starting_structure": "a calculated one from the Alexandria database"}, "ground_state": {"method": "r²SCAN", "program": "dft", "energy_above_hull_meV_per_atom": 23, "magnetic_order": "none"}, "notes_on_the_results": {"notes": ["Every transition is moved down by 0.08 eV, which makes the least direct gap 0.32 eV, as in HSE06. The band gap in HSE06 is 0.12 eV, and without phonons nothing is absorbed between the two.", "The transition across r²SCAN's least direct gap, at the zone-boundary point k = (1, 0, 0), is forbidden or nearly so: its Kane energy 2|p|²/m is under 0.01 eV. The first transition at that point whose mean Kane energy is 1 eV or more lies 1.27 eV higher.", "Direct absorption that is under 1 per μm, but can still matter in a thick piece, begins at the least direct gap of 0.32 eV.", "Some polarisation reaches 1 per μm at 0.51 eV, and at 0.79 eV all of them do, a spread of 0.28 eV. The first polarisation lies at 7° from c and the last at 11° from a, 67° apart.", "Up to 7 eV, the mean ε₂, smoothed by 0.1 eV, has peaks of 13 at 1.8 eV and 6.9 at 3.4 eV.", "Light of 589 nm lies above the direct gap, so the index there is the real part of a complex one, which we haven't tested and which can change fast with the wavelength. The mean index doesn't rise from 656 nm to 486, where it is 3.16 and 2.04, so it has no Abbe number.", "Sunlight (AM1.5G) offers 69.0 mA/cm² above the band gap of 0.12 eV, of which a film 500 nm thick on a mirror, with no reflection at its front, absorbs 60.8 by direct transitions. With only the radiative loss of a perfect absorber with that gap, a film's efficiency would be 0.3%.", "The onsets share the error of HSE06's gap. In our tests on 27 semiconductors to which it gave under 1 eV, HSE06 missed the measured gap by 0.2 eV on average."]}, "run_times": {"this_property": ["HSE06 single point with band energies, 3 runs (10 atoms, 48 k-points): from 39 s (bands at 4 k-points) to 45 s (bands at 5 k-points) on 16 vCPUs (Intel Xeon), summing to 2.1 min.", "r²SCAN single point with independent-particle optics (10 atoms, 98 k-points, 138 bands, k·p interpolation between the k-points): 2.1 min on 4 vCPUs (Intel Xeon).", "r²SCAN single point with independent-particle optics (10 atoms, 98 k-points, 1 k-point for the optics, 15 empty bands): 46 s on 4 vCPUs (Intel Xeon).", "Together these used 45 vCPU-minutes."]}}